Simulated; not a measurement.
{"formula": "CsBr", "space_group": "Pm-3m", "property": "the elastic constants, and the bulk, shear and Young's moduli", "method": {"name": "small strains, starting from the crystal as relaxed in vdW-DF3-opt2", "program": "VASP 6.6.1", "run_in": "vdW-DF3-opt2", "as_run": ["VASP strained the relaxed crystal, in vdW-DF3-opt2."], "in_general": "The cell is strained slightly along each independent direction, its atoms are relaxed, and the elastic constants are read from the stresses, in the ground state's own method and magnetic order. The moduli are Hill's means for a dense polycrystal at 0 K. They say how a perfect crystal gives at first, and nothing of when it yields or breaks. Our DFT code, VASP or ABINIT gives the forces and stresses, and our own scripts fit the constants to them. Outside our DFT code they also relax the atoms, and they correct VASP's stress for its cutoff."}, "notes": ["VASP strained the relaxed crystal, in vdW-DF3-opt2."], "values": {"bulk_modulus_in_GPa": 17, "shear_modulus_in_GPa": 11, "Young's_modulus_in_GPa": 27}, "structure": {"cell": {"a": 4.248}, "sites": [["Cs", "1a", 0, 0, 0], ["Br", "1b", 0.5, 0.5, 0.5]], "relaxed_in": "vdW-DF3-opt2", "starting_structure": "a measured one from the Crystallography Open Database"}, "notes_on_the_results": {"notes": ["Elastic constants in GPa (atoms relaxed under strains of about 1%): C₁₁ = 32.7, C₁₂ = 9.9, C₄₄ = 10.5.", "A polycrystal, by Hill's mean: bulk modulus 17.5 GPa, shear modulus 10.8 GPa, Young's modulus 26.9 GPa, Poisson's ratio 0.24."]}, "run_times": {"this_calculation": ["The learned potential PET-OMat, finite-difference Hessian to precondition DFT's relaxation, 2 runs (2 atoms): 1 s each on 4 vCPUs (AMD EPYC).", "VASP, vdW-DF3-opt2 relaxation in a fixed cell for the elastic constants, 2 runs (2 atoms, 256 k-points, 1 step): 14 to 22 s each on 16 vCPUs (AMD EPYC).", "Together these used 9.7 vCPU-minutes."]}}